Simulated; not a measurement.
{"material": "amorphous SiO₂/largely crystalline HfO₂ with an oxide layer of 75% Ge and 25% Pa", "family": "dipole layers between amorphous silica and largely crystalline hafnia", "design": {"dopant": "Pa", "codopant": "Ge", "share": 75}, "added_cations_1e14_per_cm2": {"Ge": 5.44, "Pa": 1.81}, "method": "Learned potentials made this structure. NEP89 quenched the two films, and PET-MAD relaxed them, and then, with every mass set to 25 u, melted the middle of the stack at 5000 K, held it at 3200 K for 4.5 ps, cooled it to 1400 K in 9 ps and then to 100 K, and relaxed it. r²SCAN at 500 eV (PAW, Γ point, dipole correction) then relaxed it for up to 12 steps, towards 0.12 eV/Å. Atoms tagged 0 stayed where the potentials put them, and those tagged 2 moved as one body. The undoped stacks' and crystalline oxides' values were calculated beforehand in the DFT code, with the same PAW files. A threshold shift is the vacuum step of a blank, which is the same stack with a layer of HfO₂, less this stack's.", "check_against_measurements": "This method missed its check: for six elements, differences between mean shifts were 0.32 V off, where 0.25 was allowed and predicting no change gives 0.44. That supports a large change's direction, and not its size. The other quantities are unchecked. No measured shift was compared for Ge. No measured shift was compared for Pa.", "limits": "There is no silicon channel, gate metal or fixed charge, and the layer was put at the interface by hand. The potentials have no explicit long-range electrostatics. PET-MAD's energies favour large dipoles more than r²SCAN's do, so it probably exaggerates differences between layers. The slab's free faces can set its gap. The melt's height is fixed by an assumed volume for each oxide, which the added thickness mostly repeats.", "note": "This is one small glass. Its step scatters from glass to glass by 0.6 to 1.2 V, depending on the layer, so only the mean of many is a prediction. A state's shares are as the DFT code divides it among the atoms, and another division would give other shares.", "zero_of_the_shifts": "The blank only adds HfO₂ to HfO₂, which should shift nothing, yet its vacuum step lies 0.26 ± 0.05 V from that of the stack with no layer, for an unknown cause. So the zero of these shifts is unsure by about that much, and those from the blank were mostly more negative than the measured ones. This layer's mean shift is negative from the blank and positive from the stack with no layer, so the calculation doesn't show which way it moves a threshold.", "threshold_shift_of_all_cells_V": {"mean": -0.126, "standard_error": 0.066, "cells": 125, "mean_from_the_stack_with_no_layer": 0.135}, "r2SCAN": {"vacuum_step_hafnia_less_silica_eV": -0.849, "slab_gap_eV": 2.537, "highest_filled_state_shares": {"O": 0.93, "Si": 0.0, "Hf": 0.07, "Ge": 0.0, "Pa": 0.0}, "lowest_empty_state_shares": {"O": 0.1, "Si": 0.0, "Hf": 0.0, "Ge": 0.0, "Pa": 0.89}, "threshold_shift_V": 0.076, "largest_force_left_eV_per_angstrom": 0.105, "dopants": {"Ge": {"effective_coordination_number": 4.33, "oxygen_bond_angstrom": 1.788, "share_of_its_oxygens_on_Si": 0.17, "share_of_its_oxygens_on_Hf": 0.62}, "Pa": {"effective_coordination_number": 4.37, "oxygen_bond_angstrom": 2.143, "share_of_its_oxygens_on_Si": 0.3, "share_of_its_oxygens_on_Hf": 0.4}}, "Si_O_Si_bridges": 39, "oxygens_on_one_Si": 18, "O_O_bonds": 0}, "structure_from_the_learned_potentials": {"cell_angstrom": [10.5, 10.5, 29.0], "elements": "O O O O O O Si O O O O Si O Si O O O O O O Si Si O O O Si O O Si Si O O Si O O O Si Si O O O Si O Si O Si O O O O O Si Si Si O O Si Si O Si O Si O Si O O O Si O O O Si O O O Hf O O O Hf Hf Hf O O O Hf Hf O O O O O O O O O O O Hf O O Hf O Hf O Hf O O Hf Hf O O Hf O O Hf Hf Hf O O O O O Hf Hf Hf O O O O O O Hf O O O Hf Hf O O Hf Hf O O Ge O O Ge Ge O Ge O O O Ge O O Ge O O O O O O O O Pa Pa O", "tags": "1000110101101101010001000110101111010011010010111001100011011011001000101211222212112122121222211111122121122121211221122221211112122112111222121111111111111111111111111", "positions_angstrom": [[10.136, 4.223, 14.723], [0.661, 9.747, 8.056], [6.392, 0.08, 5.791], [7.056, 6.276, 7.681], [5.018, 4.772, 14.856], [6.531, 4.547, 9.591], [3.548, 4.322, 8.303], [2.809, 1.568, 11.744], [1.014, 5.761, 5.433], [1.766, 9.192, 10.629], [7.313, 8.047, 12.732], [2.032, 4.522, 5.732], [5.622, 6.283, 11.451], [6.772, 9.78, 9.76], [0.21, 8.219, 5.938], [8.658, 2.126, 9.364], [8.786, 9.761, 6.781], [3.974, 5.251, 9.575], [6.623, 9.384, 8.206], [3.448, 2.837, 8.95], [7.683, 5.137, 8.612], [3.631, 5.543, 15.112], [4.848, 4.446, 7.334], [6.923, 8.059, 5.856], [3.56, 4.6, 5.08], [10.318, 6.12, 9.397], [5.082, 3.677, 11.546], [0.083, 6.417, 7.845], [1.566, 10.195, 9.356], [8.781, 2.547, 7.806], [5.933, 8.706, 10.586], [2.526, 4.229, 11.799], [3.875, 8.561, 14.224], [3.779, 7.158, 15.034], [0.452, 0.403, 5.678], [0.341, 2.878, 11.632], [10.4, 6.648, 6.235], [6.131, 1.59, 6.359], [0.808, 4.889, 9.842], [10.386, 8.282, 12.794], [1.228, 3.154, 5.283], [0.993, 4.372, 11.358], [7.602, 1.926, 6.918], [0.953, 1.858, 6.244], [0.095, 7.405, 10.293], [5.069, 4.354, 5.727], [8.769, 5.76, 9.636], [4.039, 2.325, 13.932], [6.405, 0.861, 10.144], [2.431, 1.623, 6.854], [10.278, 2.245, 7.298], [1.201, 1.455, 11.63], [8.004, 1.158, 10.491], [3.51, 1.493, 8.046], [5.62, 2.829, 5.407], [5.017, 1.381, 7.512], [5.939, 7.811, 11.944], [8.63, 4.941, 14.883], [8.871, 6.285, 5.748], [5.279, 4.974, 10.556], [0.793, 0.893, 10.167], [7.275, 6.494, 6.09], [8.362, 1.676, 11.978], [0.94, 8.08, 11.491], [2.263, 4.556, 7.344], [8.531, 4.134, 7.674], [8.357, 10.05, 10.219], [10.399, 9.663, 6.611], [6.222, 5.468, 5.335], [3.064, 0.186, 8.855], [2.454, 9.327, 14.009], [7.186, 9.444, 6.67], [10.481, 5.178, 12.305], [4.046, 10.254, 23.907], [4.065, 6.859, 20.206], [9.146, 8.144, 19.848], [9.283, 2.607, 21.906], [7.542, 7.814, 23.862], [7.548, 10.256, 23.91], [5.794, 3.855, 23.49], [7.399, 5.634, 18.214], [7.545, 1.196, 22.385], [0.385, 1.051, 20.203], [5.72, 4.508, 17.874], [4.044, 2.561, 23.857], [1.139, 4.386, 16.215], [4.049, 6.441, 22.384], [9.296, 0.077, 22.096], [0.617, 0.995, 13.092], [4.043, 5.004, 23.915], [0.328, 6.574, 20.273], [2.289, 2.601, 21.905], [0.549, 5.0, 23.92], [9.29, 7.855, 21.904], [5.798, 0.078, 22.093], [7.577, 2.488, 17.141], [8.964, 6.39, 14.21], [5.827, 7.002, 18.218], [9.229, 2.304, 19.783], [8.822, 4.4, 19.276], [6.395, 1.09, 15.183], [5.798, 9.106, 23.482], [5.791, 2.604, 21.902], [4.056, 5.716, 18.418], [7.544, 5.005, 23.919], [9.431, 2.488, 13.411], [9.328, 1.4, 15.05], [0.539, 2.558, 23.86], [9.292, 3.855, 23.494], [5.952, 8.243, 19.812], [5.797, 5.325, 22.1], [3.885, 1.722, 20.237], [7.545, 6.444, 22.39], [3.229, 4.345, 19.515], [7.544, 6.67, 20.191], [2.299, 9.103, 23.482], [0.549, 6.438, 22.387], [0.353, 7.617, 17.202], [7.252, 8.945, 15.444], [2.305, 7.85, 21.898], [7.538, 2.562, 23.862], [4.052, 7.811, 23.855], [9.297, 5.328, 22.107], [2.586, 8.347, 19.793], [4.045, 1.192, 22.382], [0.732, 6.38, 13.664], [7.661, 1.468, 20.304], [9.07, 7.092, 18.093], [0.665, 3.637, 20.146], [0.554, 7.809, 23.854], [4.345, 9.431, 19.898], [2.297, 5.323, 22.097], [9.296, 9.107, 23.487], [7.609, 9.282, 19.751], [2.532, 7.331, 18.124], [0.547, 10.25, 23.913], [8.68, 8.375, 14.183], [4.105, 0.682, 18.558], [0.332, 8.981, 18.934], [2.294, 0.075, 22.094], [0.544, 1.19, 22.387], [2.295, 3.854, 23.49], [7.967, 5.207, 16.32], [5.798, 7.853, 21.898], [9.182, 1.973, 16.684], [9.621, 0.914, 18.08], [10.271, 3.228, 17.19], [10.49, 5.07, 19.412], [0.904, 0.502, 18.432], [4.475, 9.702, 15.258], [6.062, 10.06, 16.005], [1.764, 2.621, 15.395], [9.996, 8.579, 15.735], [7.829, 3.731, 14.122], [3.694, 3.006, 12.352], [3.17, 5.072, 16.643], [2.082, 2.002, 18.452], [2.41, 2.887, 20.0], [4.72, 8.349, 12.885], [1.966, 7.092, 12.256], [5.681, 10.114, 17.714], [1.321, 0.185, 16.609], [0.829, 6.388, 15.694], [0.682, 5.498, 17.902], [4.311, 1.815, 16.835], [2.435, 10.103, 18.759], [5.819, 2.986, 15.857], [2.352, 0.822, 14.894], [2.321, 5.073, 14.28]]}, "structure_after_r2SCAN": {"cell_angstrom": [10.5, 10.5, 29.0], "elements": "O O O O O O Si O O O O Si O Si O O O O O O Si Si O O O Si O O Si Si O O Si O O O Si Si O O O Si O Si O Si O O O O O Si Si Si O O Si Si O Si O Si O Si O O O Si O O O Si O O O Hf O O O Hf Hf Hf O O O Hf Hf O O O O O O O O O O O Hf O O Hf O Hf O Hf O O Hf Hf O O Hf O O Hf Hf Hf O O O O O Hf Hf Hf O O O O O O Hf O O O Hf Hf O O Hf Hf O O Ge O O Ge Ge O Ge O O O Ge O O Ge O O O O O O O O Pa Pa O", "tags": "1000110101101101010001000110101111010011010010111001100011011011001000101211222212112122121222211111122121122121211221122221211112122112111222121111111111111111111111111", "positions_angstrom": [[10.092, 4.333, 14.638], [0.661, 9.747, 8.056], [6.392, 0.08, 5.791], [7.056, 6.276, 7.681], [5.021, 4.887, 14.657], [6.53, 4.523, 9.566], [3.548, 4.322, 8.303], [2.751, 1.552, 11.814], [1.014, 5.761, 5.433], [1.762, 9.244, 10.61], [7.302, 8.06, 12.652], [2.032, 4.522, 5.732], [5.636, 6.248, 11.434], [6.758, 9.778, 9.754], [0.21, 8.219, 5.938], [8.642, 2.12, 9.356], [8.786, 9.761, 6.781], [3.974, 5.269, 9.557], [6.623, 9.384, 8.206], [3.448, 2.837, 8.95], [7.683, 5.137, 8.612], [3.602, 5.595, 14.924], [4.848, 4.446, 7.334], [6.923, 8.059, 5.856], [3.56, 4.6, 5.08], [10.298, 6.12, 9.382], [5.07, 3.648, 11.482], [0.083, 6.417, 7.845], [1.568, 10.213, 9.322], [8.781, 2.547, 7.806], [5.918, 8.67, 10.522], [2.516, 4.219, 11.683], [3.853, 8.602, 14.106], [3.72, 7.216, 14.936], [0.452, 0.403, 5.678], [0.33, 2.878, 11.572], [10.4, 6.648, 6.235], [6.131, 1.59, 6.359], [0.786, 4.879, 9.78], [10.364, 8.337, 12.673], [1.228, 3.154, 5.283], [0.978, 4.371, 11.291], [7.602, 1.926, 6.918], [0.953, 1.858, 6.244], [0.109, 7.43, 10.223], [5.069, 4.354, 5.727], [8.753, 5.769, 9.646], [4.016, 2.416, 13.893], [6.364, 0.853, 10.124], [2.431, 1.623, 6.854], [10.278, 2.245, 7.298], [1.15, 1.44, 11.56], [7.956, 1.168, 10.47], [3.51, 1.493, 8.046], [5.62, 2.829, 5.407], [5.017, 1.381, 7.512], [5.931, 7.788, 11.881], [8.586, 5.041, 14.725], [8.871, 6.285, 5.748], [5.28, 4.961, 10.522], [0.799, 0.945, 10.068], [7.275, 6.494, 6.09], [8.307, 1.716, 11.941], [0.94, 8.108, 11.421], [2.263, 4.556, 7.344], [8.531, 4.134, 7.674], [8.332, 10.061, 10.23], [10.399, 9.663, 6.611], [6.222, 5.468, 5.335], [3.064, 0.186, 8.855], [2.438, 9.37, 13.858], [7.186, 9.444, 6.67], [10.454, 5.166, 12.228], [4.02, 10.45, 23.648], [4.036, 7.024, 19.956], [9.116, 8.313, 19.592], [9.256, 2.803, 21.647], [7.516, 8.009, 23.603], [7.522, 10.452, 23.651], [5.768, 4.051, 23.231], [7.376, 5.789, 18.024], [7.519, 1.392, 22.126], [0.378, 1.223, 19.952], [5.701, 4.617, 17.672], [4.018, 2.757, 23.598], [1.146, 4.39, 16.073], [4.022, 6.637, 22.125], [9.269, 0.273, 21.837], [0.516, 0.918, 12.962], [4.017, 5.2, 23.656], [0.302, 6.736, 20.026], [2.262, 2.796, 21.646], [0.523, 5.196, 23.66], [9.264, 8.05, 21.645], [5.771, 0.274, 21.834], [7.592, 2.629, 17.031], [8.96, 6.492, 14.094], [5.794, 7.131, 17.976], [9.193, 2.46, 19.503], [8.778, 4.569, 19.086], [6.362, 1.259, 15.127], [5.772, 9.302, 23.223], [5.765, 2.8, 21.643], [4.023, 5.871, 18.199], [7.518, 5.201, 23.66], [9.416, 2.582, 13.299], [9.263, 1.447, 14.89], [0.513, 2.754, 23.601], [9.266, 4.051, 23.235], [5.919, 8.437, 19.537], [5.771, 5.521, 21.841], [3.847, 1.897, 20.004], [7.519, 6.64, 22.131], [3.201, 4.504, 19.287], [7.509, 6.861, 19.941], [2.273, 9.299, 23.223], [0.523, 6.634, 22.128], [0.39, 7.673, 17.022], [7.294, 9.123, 15.298], [2.278, 8.046, 21.639], [7.512, 2.758, 23.603], [4.026, 8.007, 23.596], [9.271, 5.524, 21.848], [2.542, 8.503, 19.555], [4.019, 1.388, 22.123], [0.672, 6.424, 13.573], [7.63, 1.649, 20.043], [9.053, 7.196, 17.857], [0.635, 3.784, 19.942], [0.528, 8.005, 23.595], [4.298, 9.587, 19.713], [2.271, 5.518, 21.838], [9.27, 9.303, 23.228], [7.59, 9.451, 19.49], [2.514, 7.462, 17.877], [0.521, 10.446, 23.654], [8.696, 8.492, 14.038], [4.095, 0.823, 18.374], [0.351, 9.076, 18.724], [2.267, 0.27, 21.834], [0.518, 1.386, 22.128], [2.269, 4.05, 23.231], [7.85, 5.279, 16.126], [5.772, 8.049, 21.639], [9.15, 2.028, 16.513], [9.592, 0.937, 17.862], [10.243, 3.271, 17.064], [10.447, 5.208, 19.225], [0.899, 0.658, 18.204], [4.481, 9.778, 15.077], [6.05, 10.183, 15.84], [1.552, 2.638, 15.041], [10.074, 8.618, 15.524], [7.817, 3.824, 13.947], [3.672, 3.034, 12.304], [3.171, 5.079, 16.451], [2.045, 2.186, 18.19], [2.366, 3.054, 19.756], [4.698, 8.337, 12.783], [1.943, 7.102, 12.181], [5.631, 10.155, 17.544], [1.349, 0.317, 16.399], [0.882, 6.406, 15.56], [0.683, 5.56, 17.721], [4.346, 1.994, 16.722], [2.416, 10.271, 18.562], [5.821, 3.178, 15.799], [2.311, 0.874, 14.652], [2.297, 5.1, 14.105]]}, "run_times": ["melt and quench of 2 cells with the learned potential PET-MAD, 64 runs (169 atoms): 3,075 to 6,263 s each on 4 vCPUs (AMD EPYC, Intel Xeon).", "r²SCAN relaxation, 128 runs (169 atoms): 196 to 2,552 s each on 16 vCPUs (AMD EPYC, Intel Xeon).", "HSE06 single point, 4 runs (169 atoms): 433 to 587 s each on 16 vCPUs (AMD EPYC)."]}